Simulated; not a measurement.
{"formula": "C16H9BCl4F2N2O", "space_group": "P-1", "property": "electric field gradients and quadrupole couplings", "method": {"name": "r²SCAN+rVV10", "program": "dft", "known_error": "In our tests on 74 crystals, 83 quadrupole couplings of various elements lay typically 10% from the measured ones, and within 25% four times in five, though small ones can be far off."}, "notes": ["The gradients are for atoms at rest. Vzz is the tensor's principal value of largest size. A coupling is the size of eQVzz/h, for the isotope's tabulated quadrupole moment Q (Stone, IAEA, INDC(NDS)-0833, 2021). A site's number counts its element's sites in the structure's order.", "Our tests had no ²H, and no ¹⁴N in a molecule. Where water or a CH₃, NH₃ or NH₄ group turns, a measured coupling is an average, and can be far smaller."], "caution": "Some of these results are doubtful; see the notes after them.", "structure": {"cell": {"a": 7.464, "b": 10.969, "c": 11.058, "alpha": 73.46, "beta": 76.34, "gamma": 86.03}, "sites": [["C", "2i", 0.0682, 0.1972, 0.0121], ["C", "2i", 0.0995, 0.0126, 0.2404], ["C", "2i", 0.1202, 0.9181, 0.35], ["C", "2i", 0.1981, 0.0046, 0.1184], ["C", "2i", 0.2137, 0.528, 0.3678], ["C", "2i", 0.2204, 0.3979, 0.4205], ["C", "2i", 0.2344, 0.8125, 0.3416], ["C", "2i", 0.2419, 0.5838, 0.4619], ["C", "2i", 0.2479, 0.3765, 0.5466], ["C", "2i", 0.2515, 0.7123, 0.4575], ["C", "2i", 0.2819, 0.7441, 0.5656], ["C", "2i", 0.3155, 0.9007, 0.1089], ["C", "2i", 0.3247, 0.8628, 0.5766], ["C", "2i", 0.3319, 0.8058, 0.2182], ["C", "2i", 0.3302, 0.7105, 0.7616], ["C", "2i", 0.3547, 0.8412, 0.6999], ["H", "2i", 0.0057, 0.0906, 0.2505], ["H", "2i", 0.0393, 0.9226, 0.4439], ["H", "2i", 0.0735, 0.8364, 0.9469], ["H", "2i", 0.0816, 0.2554, 0.913], ["H", "2i", 0.1072, 0.2534, 0.0693], ["H", "2i", 0.1911, 0.5765, 0.2733], ["H", "2i", 0.3378, 0.9519, 0.5018], ["H", "2i", 0.3945, 0.8968, 0.0146], ["H", "2i", 0.4272, 0.7282, 0.2095], ["B", "2i", 0.252, 0.5073, 0.7078], ["O", "2i", 0.1906, 0.0918, 0.0062], ["N", "2i", 0.2613, 0.4878, 0.5718], ["N", "2i", 0.2878, 0.6519, 0.6805], ["Cl", "2i", 0.201, 0.2811, 0.3501], ["Cl", "2i", 0.2585, 0.234, 0.6546], ["Cl", "2i", 0.3524, 0.6344, 0.9134], ["Cl", "2i", 0.4214, 0.9484, 0.7654], ["F", "2i", 0.0782, 0.4753, 0.7867], ["F", "2i", 0.3861, 0.4362, 0.7638]], "relaxed_in": "r²SCAN+rVV10", "starting_structure": "a measured one from the Crystallography Open Database"}, "values": {"sites": {"C1": {"Vzz_1e21_V_per_m2": 4.76, "asymmetry": 0.15}, "C2": {"Vzz_1e21_V_per_m2": 1.93, "asymmetry": 0.24}, "C3": {"Vzz_1e21_V_per_m2": 2.99, "asymmetry": 0.15}, "C4": {"Vzz_1e21_V_per_m2": -3.67, "asymmetry": 0.14}, "C5": {"Vzz_1e21_V_per_m2": 2.32, "asymmetry": 0.37}, "C6": {"Vzz_1e21_V_per_m2": 2.91, "asymmetry": 0.46}, "C7": {"Vzz_1e21_V_per_m2": 1.54, "asymmetry": 0.92}, "C8": {"Vzz_1e21_V_per_m2": -1.85, "asymmetry": 0.75}, "C9": {"Vzz_1e21_V_per_m2": 1.88, "asymmetry": 0.84}, "C10": {"Vzz_1e21_V_per_m2": 3.62, "asymmetry": 0.05}, "C11": {"Vzz_1e21_V_per_m2": -1.82, "asymmetry": 0.72}, "C12": {"Vzz_1e21_V_per_m2": 2.36, "asymmetry": 0.31}, "C13": {"Vzz_1e21_V_per_m2": 1.92, "asymmetry": 0.26}, "C14": {"Vzz_1e21_V_per_m2": 3.31, "asymmetry": 0.23}, "C15": {"Vzz_1e21_V_per_m2": 2.07, "asymmetry": 0.58}, "C16": {"Vzz_1e21_V_per_m2": 2.78, "asymmetry": 0.47}, "H1": {"Vzz_1e21_V_per_m2": 2.91, "asymmetry": 0.09, "isotope": "2H", "quadrupole_coupling_size_MHz": 0.201, "highest_NQR_line_MHz": 0.155}, "H2": {"Vzz_1e21_V_per_m2": 2.88, "asymmetry": 0.06, "isotope": "2H", "quadrupole_coupling_size_MHz": 0.199, "highest_NQR_line_MHz": 0.152}, "H3": {"Vzz_1e21_V_per_m2": 2.7, "asymmetry": 0.08, "isotope": "2H", "quadrupole_coupling_size_MHz": 0.187, "highest_NQR_line_MHz": 0.144}, "H4": {"Vzz_1e21_V_per_m2": 2.77, "asymmetry": 0.09, "isotope": "2H", "quadrupole_coupling_size_MHz": 0.191, "highest_NQR_line_MHz": 0.148}, "H5": {"Vzz_1e21_V_per_m2": 2.69, "asymmetry": 0.08, "isotope": "2H", "quadrupole_coupling_size_MHz": 0.186, "highest_NQR_line_MHz": 0.143}, "H6": {"Vzz_1e21_V_per_m2": 2.96, "asymmetry": 0.06, "isotope": "2H", "quadrupole_coupling_size_MHz": 0.205, "highest_NQR_line_MHz": 0.156}, "H7": {"Vzz_1e21_V_per_m2": 2.95, "asymmetry": 0.06, "isotope": "2H", "quadrupole_coupling_size_MHz": 0.204, "highest_NQR_line_MHz": 0.156}, "H8": {"Vzz_1e21_V_per_m2": 2.9, "asymmetry": 0.07, "isotope": "2H", "quadrupole_coupling_size_MHz": 0.2, "highest_NQR_line_MHz": 0.154}, "H9": {"Vzz_1e21_V_per_m2": 2.78, "asymmetry": 0.06, "isotope": "2H", "quadrupole_coupling_size_MHz": 0.192, "highest_NQR_line_MHz": 0.147}, "B": {"Vzz_1e21_V_per_m2": -0.078, "asymmetry": 0.96, "isotope": "11B", "quadrupole_coupling_size_MHz": 0.076, "highest_NQR_line_MHz": 0.044}, "O": {"Vzz_1e21_V_per_m2": 16.8, "asymmetry": 0.6, "isotope": "17O", "quadrupole_coupling_size_MHz": 10.4, "highest_NQR_line_MHz": 2.94}, "N1": {"Vzz_1e21_V_per_m2": 4.53, "asymmetry": 0.61, "isotope": "14N", "quadrupole_coupling_size_MHz": 2.24, "highest_NQR_line_MHz": 2.02}, "N2": {"Vzz_1e21_V_per_m2": 4.51, "asymmetry": 0.53, "isotope": "14N", "quadrupole_coupling_size_MHz": 2.23, "highest_NQR_line_MHz": 1.97}, "Cl1": {"Vzz_1e21_V_per_m2": 36.9, "asymmetry": 0.08, "Vzz_axis": "towards a neighbouring C", "isotope": "35Cl", "quadrupole_coupling_size_MHz": 73.0, "highest_NQR_line_MHz": 36.5}, "Cl2": {"Vzz_1e21_V_per_m2": 36.5, "asymmetry": 0.19, "Vzz_axis": "towards a neighbouring C", "isotope": "35Cl", "quadrupole_coupling_size_MHz": 72.2, "highest_NQR_line_MHz": 36.3}, "Cl3": {"Vzz_1e21_V_per_m2": 37.1, "asymmetry": 0.18, "Vzz_axis": "towards a neighbouring C", "isotope": "35Cl", "quadrupole_coupling_size_MHz": 73.3, "highest_NQR_line_MHz": 36.8}, "Cl4": {"Vzz_1e21_V_per_m2": 36.6, "asymmetry": 0.08, "Vzz_axis": "towards a neighbouring C", "isotope": "35Cl", "quadrupole_coupling_size_MHz": 72.2, "highest_NQR_line_MHz": 36.2}, "F1": {"Vzz_1e21_V_per_m2": 14.9, "asymmetry": 0.05}, "F2": {"Vzz_1e21_V_per_m2": 15.3, "asymmetry": 0.06}}}, "ground_state": {"method": "r²SCAN+rVV10", "program": "dft", "energy_above_hull_meV_per_atom": 298, "magnetic_order": "none"}, "notes_on_the_results": {"notes": ["By Löwdin's projections, Cl1's p orbital along the axis of Vzz holds 1.25 electrons, and the two across it 1.93 each on average; Cl3's p orbital along the axis of Vzz holds 1.24 electrons, and the two across it 1.91 each on average; Cl4's p orbital along the axis of Vzz holds 1.25 electrons, and the two across it 1.93 each on average. These counts move charge from anions to cations, so they compare only between sites with like neighbours, and to about 0.03 electron. In our tests such counts followed large changes of a gradient, but not always those of about 10%.", "Where the asymmetry is near 1, Vzz's sign and axis say little.", "The remaining notes are on the crystal's structure and ground state.", "In our tests on crystals of molecules, so narrow a gap in r²SCAN+rVV10 was typically 25 to 40% narrower than HSE06's, which may itself be too narrow."]}, "run_times": {"this_property": ["r²SCAN+rVV10 single point with electric field gradients (70 atoms, 60 k-points): 56 s on 16 vCPUs (Intel Xeon).", "r²SCAN+rVV10 single point (70 atoms, 60 k-points): 99 s on 16 vCPUs (Intel Xeon).", "Together these used 41 vCPU-minutes."]}}